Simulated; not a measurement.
{"formula": "Ba3B2S6", "space_group": "C2/m", "property": "Bader charges", "method": {"name": "r²SCAN+rVV10, with Bader's analysis of the density", "program": "our DFT code", "known_error": "In our tests on over 100 crystals, our DFT code's and VASP's mean charges of an element differed by 0.01 e in the median, and by about 0.3 e at most, in perchlorates, where our DFT code's match a calculation with all the electrons."}, "notes": ["Sites are numbered by element in the order of the structure's list, and are given only where an element's atoms differ by 0.05 e or more.", "A Bader charge is not an oxidation state: in a salt it's usually smaller, and in an alloy it also counts how the atoms share the space.", "Our own script averages the atoms' charges, and gives any maximum of the density on a bond between two like atoms of a non-metal or metalloid to those atoms.", "The remaining notes are on the crystal's structure and ground state.", "The gap in r²SCAN+rVV10 is typically 20 to 30% too narrow, by our tests."], "caution": "The crystal's structure or ground state is in some doubt; see the notes after the results.", "structure": {"cell": {"a": 7.243, "b": 6.671, "c": 12.168, "beta": 101.53}, "sites": [["Ba", "2a", 0, 0, 0], ["Ba", "4i", 0.1754, 0, 0.3542], ["B", "4i", 0.2562, 0, 0.7626], ["S", "4i", 0.3041, 0, 0.6179], ["S", "8j", 0.2023, 0.2325, 0.8254]], "relaxed_in": "r²SCAN+rVV10", "starting_structure": "a calculated one from the Alexandria database"}, "values": {"mean_charges_e": {"Ba": 1.51, "B": 1.73, "S": -1.33}, "charges_of_unlike_sites_e": {"S1": -1.37, "S2": -1.31}, "mean_basin_volumes_Å3": {"Ba": 27.4, "B": 4.3, "S": 32.3}}, "ground_state": {"method": "r²SCAN+rVV10", "program": "our DFT code", "energy_above_hull_meV_per_atom": 64, "magnetic_order": "none"}, "notes_on_the_results": {"notes": ["The remaining notes are on the crystal's structure and ground state.", "Another structure of this formula, one built by analogy with a form of Sr₃B₂S₆, in space group C2/c, lies 53 meV per atom below the crystal."]}, "run_times": {"this_property": ["Our DFT code, r²SCAN+rVV10 single point with Bader charges (11 atoms, 147 k-points): 10 s on 16 vCPUs (AMD EPYC)."]}}